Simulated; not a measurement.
{"formula": "In2SnTe4", "space_group": "I-4", "property": "band gap", "method": {"name": "HSE06, without phonons or spin–orbit coupling, but for the values that name the coupling", "program": "dft", "known_error": "In our tests on 27 semiconductors to which it gave under 1 eV, HSE06 missed the measured gap by 0.2 eV on average."}, "notes": ["The change that spin–orbit coupling makes to the gap is from HSE06 made self-consistent with it.", "Coordinates of k are in the reciprocal axes of the conventional cell."], "caution": "The crystal's structure or ground state is in some doubt; see the notes after the results.", "values": {"band_gap_eV": 0.7, "gap_type": "indirect", "valence_top_at": "zone-boundary point k = (0.5, 0, 0.5)", "conduction_bottom_at": "zone-boundary point k = (0, 0, 1)", "least_direct_gap_eV": 1.19, "least_direct_gap_at": "zone-boundary point k = (0, 0, 1)", "band_gap_with_spin_orbit_eV": 0.67, "least_direct_gap_with_spin_orbit_eV": 1.11}, "structure": {"cell": {"a": 7.308, "c": 9.256}, "sites": [["In", "2a", 0, 0, 0], ["In", "2c", 0, 0.5, 0.25], ["Sn", "2b", 0, 0, 0.5], ["Te", "8g", 0.2224, 0.2401, 0.8422]], "relaxed_in": "r²SCAN+rVV10", "starting_structure": "a calculated one from the Open Quantum Materials Database"}, "ground_state": {"method": "r²SCAN+rVV10", "program": "dft", "energy_above_hull_meV_per_atom": 94, "band_gap_eV": 0.45, "band_gap_with_spin_orbit_eV": 0.43, "magnetic_order": "none"}, "notes_on_the_results": {"notes": ["The remaining notes are on the crystal's structure and ground state.", "The crystal's relaxation moved far from the starting structure."]}, "run_times": {"this_property": ["HSE06 single point with band energies, 2 runs (7 atoms, bands at 2 k-points): 13 s (16 k-points) and 28 s (4×4×4 k-mesh) on 16 vCPUs (AMD EPYC).", "HSE06+SOC single point with band energies (7 atoms, 16 k-points, bands at 2 k-points): 69 s on 16 vCPUs (AMD EPYC).", "Together these used 29 vCPU-minutes."]}}